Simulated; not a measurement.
{"formula": "C18H15CrNO3", "space_group": "P-1", "property": "point defect", "of": {"defect": "N vacancy"}, "method": {"name": "r²SCAN+rVV10 supercell at one k-point, searched from several starting structures in PBEsol, corrected for its size, and set against HSE06's band edges", "program": "VASP 6.6.1, with our DFT code for the band edges and the permittivity, and pydefect 0.10.1 for the correction", "known_error": "Seven anion vacancies' levels were 0.6 eV from measured ones on average; formation energies were 0.5 eV off for Schottky and Frenkel pairs, nearly all in halides, and a like calculation of neutral oxygen vacancies was 0.8 eV off."}, "notes": ["Charges from +3 to −1 were calculated, in a supercell of 152 atoms whose images lie 10.8 Å apart. There, at one mean-value k-point, away from Γ, VASP relaxed 15 defect structures with PBEsol, and then, with r²SCAN+rVV10, the best at each charge that the defect held. A relaxation stops, often at its first step in the second functional, once it is predicted to gain under 4 meV more in the first or 8 meV in the second, and that gain is counted. One that runs out of steps may have up to 50 meV left. The size correction (after Kumagai and Oba) uses a static permittivity of 3.2 to 3.6 by axis.", "Only the nearest neighbours are listed, so longer bonds may be left out. In such a compound of Cr, HSE06's gap may be too wide as well as too narrow, and the levels' depths err with it. The edges' error also passes into the formation energies of charged states, and of those with a shallow or localised carrier.", "The remaining notes are on the crystal's structure and ground state.", "In a crystal of molecules, the gap in r²SCAN+rVV10 was typically 35 to 45% narrower than by G₀W₀ in our tests."], "caution": "Some of these results are doubtful; see the notes after them.", "structure": {"cell": {"a": 7.853, "b": 10.054, "c": 10.762, "alpha": 92.39, "beta": 110.73, "gamma": 107.06}, "sites": [["N", "2i", 0.0404, 0.3791, 0.2054], ["H", "2i", 0.0699, 0.9368, 0.4097], ["H", "2i", 0.0721, 0.1541, 1.0163], ["H", "2i", 0.1019, 0.6754, 0.0205], ["H", "2i", 0.0969, 0.0255, 0.8231], ["H", "2i", 0.117, 0.8557, 0.6132], ["H", "2i", 0.1569, 0.3247, 0.576], ["H", "2i", 0.1826, 0.8096, 0.8476], ["H", "2i", 0.2481, 0.7647, 0.449], ["H", "2i", 0.2201, 0.5085, 0.0619], ["H", "2i", 0.2597, 0.559, 0.7944], ["H", "2i", 0.2844, 0.3914, 0.8501], ["H", "2i", 0.35, 0.5381, 0.519], ["H", "2i", 0.4333, 0.6547, 0.3543], ["H", "2i", 0.4261, 0.6616, 0.1187], ["H", "2i", 0.4201, 0.3746, 0.2122], ["Cr", "2i", 0.292, 0.9383, 0.2351], ["C", "2i", 0.0058, 0.1729, 0.9147], ["C", "2i", 0.0201, 0.1004, 0.8066], ["C", "2i", 0.0285, 0.7603, 0.6321], ["C", "2i", 0.0636, 0.7353, 0.7633], ["C", "2i", 0.0733, 0.8768, 0.3253], ["C", "2i", 0.0955, 0.7295, 0.1069], ["C", "2i", 0.1221, 0.3393, 0.4718], ["C", "2i", 0.1744, 0.7801, 0.3476], ["C", "2i", 0.1859, 0.4744, 0.3056], ["C", "2i", 0.1878, 0.7059, 0.238], ["C", "2i", 0.2308, 0.4587, 0.4404], ["C", "2i", 0.3004, 0.6036, 0.2661], ["C", "2i", 0.359, 0.0306, 0.1084], ["C", "2i", 0.3459, 0.4902, 0.82], ["C", "2i", 0.3534, 0.5651, 0.1482], ["C", "2i", 0.3786, 0.1107, 0.3365], ["C", "2i", 0.468, 0.075, 0.6944], ["C", "2i", 0.4789, 0.4748, 0.1829], ["O", "2i", 0.3164, 0.0875, 0.6493], ["O", "2i", 0.4058, 0.0954, 0.0324], ["O", "2i", 0.434, 0.2221, 0.4]], "relaxed_in": "r²SCAN+rVV10", "starting_structure": "a measured one from the Crystallography Open Database"}, "values": {"host_band_gap_eV": 3.98, "stable_charges": [0, -1], "transition_levels": [{"charges": "0/-1", "above_valence_band_eV": 2.36, "below_conduction_band_eV": 1.62}], "formation_energy_with_fermi_level_at_valence_band_top_eV": {"0": 1.46, "-1": 3.82}, "formation_energy_with_fermi_level_in_mid_gap_eV": 1.46, "growth_for_these_energies": {"chemical_potentials_from_elements_at_0_K_eV": {"N": -0.51}, "in_equilibrium_with": ["the phases into which the crystal would decompose, in its place", "elemental C", "solid CH₄ from the Materials Project", "solid CrO(OH) from the Materials Project", "solid NH₃·H₂O", "solid Cr(OH)₃ (structure by analogy)"]}, "unpaired_electrons": {"0": 1, "-1": 0}, "capture_of_a_carrier": {"charge_before": -1, "captures": "hole", "zero_phonon_line_eV": 2.36, "relaxation_energy_eV": 0.3, "mean_phonon_energy_meV": 145, "huang_rhys_factor": null, "classical_barrier_to_nonradiative_capture_eV": 3.53, "emission_peak_if_radiative_eV": 2.06, "emission_width_at_300_K_eV": 0.49}}, "ground_state": {"method": "r²SCAN+rVV10", "program": "our DFT code", "energy_above_hull_meV_per_atom": 273, "magnetic_order": "none"}, "notes_on_the_results": {"notes": ["Aligned by the mean electrostatic potential, HSE06's valence-band top lies 0.41 eV below r²SCAN+rVV10's, and its conduction-band bottom 0.43 eV above r²SCAN+rVV10's, whose gap is 3.14 eV with the supercell's settings. Unless it is said below, a deep level stays put while those edges move, so its depth changes by that edge's shift.", "At a charge of 0, with one unpaired electron and 79% of the atoms' spin on three C, one H atom nearby moves 1.6 Å, into the empty site, and then has 1 C at 1.08 Å, and two C have formed a bond of 1.47 Å. At a charge of −1, one H atom nearby moves 1.4 Å towards the site, and then has 1 C at 1.08 Å, and two C have formed a bond of 1.42 Å.", "By these energies the crystal can't form from H₂, N₂ and O₂ at 1000 K and 1 bar (−0.71 eV for H, −1.03 eV for N and −1.10 eV for O), so, of the growths that its competing phases allow, the one that needs the least of those gases is taken, whether or not it is the best. These energies put the crystal 273 meV per atom above its competing phases of other formulas, so it is taken as level with them, which narrows the chemical potentials' range or fixes them.", "At a charge of −1 the defect can capture a hole from the valence-band top, which frees 2.36 eV. The atoms then move, by 2.7 amu^½ Å in mass-weighted distance, and give 0.30 eV to phonons, so the emission peaks at 2.06 eV. Of that relaxation, 0.08 eV is the correction for the cell's size, mostly for the ions' polarisation beyond it. The motion and its forces are only those within the cell. By the forces that set off that motion, the phonons' mean energy is 145 meV, and so the Huang–Rhys factor is 2.1. That makes the band 0.49 eV wide at half its height in the cold, and 0.49 eV at 300 K. The two states' parabolas cross 3.5 eV up, which is the classical barrier to capture without light. Any error in HSE06's gap passes into these energies. Stiff modes rule the phonons' mean energy, and far softer ones the atoms' motion, so that Huang–Rhys factor can't be trusted. The hole is taken from its band's edge, though by this method it first traps itself in this crystal, by 0.26 eV, which would lower the zero-phonon line by as much. In our tests in GaN, this method's emission peaks were 0.15 to 0.9 eV too low.", "These numbers aren't settled, and are only for information. With the Fermi level at the valence-band top, the formation energy came out at 2.62 eV at a charge of +1.", "With the Fermi level less than 0.16 eV below the conduction-band bottom its energy is below zero, so it would form until it had pushed the Fermi level back. No growth is in equilibrium with so unstable a crystal. Its own atoms' chemical potentials are on average 0.27 eV higher than those that are used, and one element's may be many times that, which would shift the formation energies, but not the levels.", "The remaining notes are on the crystal's structure and ground state.", "Its volume ends 5% smaller than in the measured structure from which it began. The calculation leaves out thermal and zero-point expansion."]}, "run_times": {"this_property": ["Our DFT code, r²SCAN single point, 2 runs (76 atoms): 13 s (18 k-points) and 30 s (60 k-points) on 16 vCPUs (Intel Xeon).", "Our DFT code, r²SCAN single point with band energies, 3 runs (76 atoms): from 33 s (18 k-points, bands at 30 k-points) to 82 s (18 k-points, bands at 96 k-points) on 16 vCPUs (Intel Xeon), summing to 2.5 min.", "Our DFT code, HSE06 single point with band energies (76 atoms, 12 k-points, bands at 2 k-points): 4.7 min on 32 vCPUs (Intel Xeon).", "Our DFT code, r²SCAN DFPT Γ-point phonons, permittivity and Born charges with their ground state (76 atoms, 18 k-points, further k-points of its own for the field's response): 5.8 min on 16 vCPUs (Intel Xeon).", "pydefect, finite-size charge corrections, 16 runs: 2 to 4 s each on 4 vCPUs, summing to 40 s.", "Its runs, timed or not, include those on the perfect crystal, and any on an element, but not those behind its hull of competing phases."]}}